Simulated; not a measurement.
{"series": "Scattering at the faces of NiAl (CsCl type), with one adsorbed Si in the cell", "what_changes": "the face", "about": "These values are gathered from the members' own records, and the series may have further members that aren't given here. A pair of members is compared in the methods that have both. The methods disagree on it if two put it in opposite orders, each by more than any stated margin, and it's otherwise too close to tell if one is within that margin. Signs are counted likewise. A percentage is null where the mean size is within the margin. Agreement between methods doesn't show that they're right.", "quantities": [{"quantity": "the defect's cross-section, in Å²", "methods_and_checks": ["Plane-wave PAW DFT in the DFT code gave the probabilities with which the face reflects each Bloch state at the Fermi level of a half-infinite crystal into each other one. Boltzmann's equation then gave what that costs a current along the face, with the crystal's own band velocities and one mean free path for all states. Nothing is fitted. Structures were relaxed in r²SCAN (with rVV10 under a sheet), in cells about 1 nm wide, but for steps and ordered layers. A learned potential first relaxed any defects and roughness, and annealed or melted any cover that was laid at random, which may have ordered. All methods share those structures. Faces and their endings were chosen by their geometry, and not by their energies. drift_lost is 0 for a face that keeps every electron's velocity along it, and 1 for a diffuse one, and it passes 1 where electrons are turned back. One minus it is the specularity that gives a thick film the same resistivity under Fuchs' boundary condition on this crystal's own Fermi surface. That isn't the one that the free-electron formula would fit, nor the share that keeps its wavevector. The added resistivity times the thickness is for one such face on a film that is much thicker than the mean free path, and doesn't depend on that path. Both are means over the current's directions in the face, unless one is named. A point defect's cross-section is the rise in drift_lost over the flat bare face's, times the area for each defect. The atoms are frozen. Left out are roughness on scales beyond the cell, any conduction by surface states or by a covering layer itself, collisions while an electron lingers at the face, and a thin film's own quantised bands. This method missed its lab check. The main method differed from 14 measured rises in resistivity of thin single-crystal films, of 6 elemental metals, by a factor of 1.8 on average (all too low), with a guessed roughness or cover and the other face diffuse. In the one magnet it was over fourfold too low. It differed from 12 measured effects of covering or roughening a face by a factor of 2.0 on average, and on differences between one metal's covers did hardly better than predicting none. Nearly all of those measurements are from one laboratory. No compound has a firm check. Earlier calculations of scattering at faces missed too. For adsorbates in eight small cells, a cutoff of 570 eV, a thicker slab and a denser self-consistent mesh each moved drift_lost by at most 1.5%, four times the summed k-points by at most 3% (but one bare face's by 7%), and a deeper and finer relaxation by at most 6%. Cells 1.5 times as wide moved it by at most 3% for four rough faces and by +13% for an oxidised one, and raised four lone adsorbates' cross-sections by 0 to 23%. A smearing of 0.2 eV can itself change a face's reflections. Quantum wave packets, in tight-binding models fitted to DFT, were run on wide unrelaxed films 4 to 10 nm thick, with a lifetime of 15 fs. Their rise over the bulk's resistivity was the following multiple of this model's for the same finite film: 1.07 to 1.4 for rough Cu(111) and Cu(100), 1.4 to 1.6 for rough Rh(111), 1.6 to 2.4 for rough Mo(100), 0.8 to 0.9 for flat Cu(111), 1.2 to 1.3 for flat Rh(111), and 1.6 to 1.9 for flat Mo(100). On flat Cu(100) they gave a rise of 2 to 4%, where this model gives under 0.5%."], "members": [{"member": "NiAl(100), ending in Al", "note": "It has one in each 131 Å².", "r²SCAN": 25.3, "PBEsol": 24.1, "LAK": 27.6}, {"member": "NiAl(110)", "note": "It has one in each 93 Å².", "r²SCAN": 32.4, "PBEsol": 31.8, "LAK": 32.3}], "agreement": {"margin": 1.5, "all methods": {"on_each_member's_sign": {"agree": 2, "disagree": 0}, "on_each_pair's_order": {"agree": 1, "disagree": 0}}, "PBEsol against r²SCAN": {"on_each_member's_sign": {"agree": 2, "disagree": 0}, "on_each_pair's_order": {"agree": 1, "disagree": 0}, "mean_difference": -0.9, "mean_absolute_difference_as_percent_of_the_mean_size": 3.1, "mean_absolute_difference_in_changes_between_members_as_percent_of_their_mean_size": 8.5}, "LAK against r²SCAN": {"on_each_member's_sign": {"agree": 2, "disagree": 0}, "on_each_pair's_order": {"agree": 1, "disagree": 0}, "mean_difference": 1.1, "mean_absolute_difference_as_percent_of_the_mean_size": 4.2, "mean_absolute_difference_in_changes_between_members_as_percent_of_their_mean_size": 33.8}}}, {"quantity": "the rise in resistivity times thickness for one defect on each nm², in µΩ cm nm", "methods_and_checks": ["Plane-wave PAW DFT in the DFT code gave the probabilities with which the face reflects each Bloch state at the Fermi level of a half-infinite crystal into each other one. Boltzmann's equation then gave what that costs a current along the face, with the crystal's own band velocities and one mean free path for all states. Nothing is fitted. Structures were relaxed in r²SCAN (with rVV10 under a sheet), in cells about 1 nm wide, but for steps and ordered layers. A learned potential first relaxed any defects and roughness, and annealed or melted any cover that was laid at random, which may have ordered. All methods share those structures. Faces and their endings were chosen by their geometry, and not by their energies. drift_lost is 0 for a face that keeps every electron's velocity along it, and 1 for a diffuse one, and it passes 1 where electrons are turned back. One minus it is the specularity that gives a thick film the same resistivity under Fuchs' boundary condition on this crystal's own Fermi surface. That isn't the one that the free-electron formula would fit, nor the share that keeps its wavevector. The added resistivity times the thickness is for one such face on a film that is much thicker than the mean free path, and doesn't depend on that path. Both are means over the current's directions in the face, unless one is named. A point defect's cross-section is the rise in drift_lost over the flat bare face's, times the area for each defect. The atoms are frozen. Left out are roughness on scales beyond the cell, any conduction by surface states or by a covering layer itself, collisions while an electron lingers at the face, and a thin film's own quantised bands. This method missed its lab check. The main method differed from 14 measured rises in resistivity of thin single-crystal films, of 6 elemental metals, by a factor of 1.8 on average (all too low), with a guessed roughness or cover and the other face diffuse. In the one magnet it was over fourfold too low. It differed from 12 measured effects of covering or roughening a face by a factor of 2.0 on average, and on differences between one metal's covers did hardly better than predicting none. Nearly all of those measurements are from one laboratory. No compound has a firm check. Earlier calculations of scattering at faces missed too. For adsorbates in eight small cells, a cutoff of 570 eV, a thicker slab and a denser self-consistent mesh each moved drift_lost by at most 1.5%, four times the summed k-points by at most 3% (but one bare face's by 7%), and a deeper and finer relaxation by at most 6%. Cells 1.5 times as wide moved it by at most 3% for four rough faces and by +13% for an oxidised one, and raised four lone adsorbates' cross-sections by 0 to 23%. A smearing of 0.2 eV can itself change a face's reflections. Quantum wave packets, in tight-binding models fitted to DFT, were run on wide unrelaxed films 4 to 10 nm thick, with a lifetime of 15 fs. Their rise over the bulk's resistivity was the following multiple of this model's for the same finite film: 1.07 to 1.4 for rough Cu(111) and Cu(100), 1.4 to 1.6 for rough Rh(111), 1.6 to 2.4 for rough Mo(100), 0.8 to 0.9 for flat Cu(111), 1.2 to 1.3 for flat Rh(111), and 1.6 to 1.9 for flat Mo(100). On flat Cu(100) they gave a rise of 2 to 4%, where this model gives under 0.5%."], "members": [{"member": "NiAl(100), ending in Al", "note": "It has one in each 131 Å².", "r²SCAN": 2.88, "PBEsol": 2.76, "LAK": 3.12}, {"member": "NiAl(110)", "note": "It has one in each 93 Å².", "r²SCAN": 4.49, "PBEsol": 4.37, "LAK": 4.49}], "agreement": {"margin": 0.2, "all methods": {"on_each_member's_sign": {"agree": 2, "disagree": 0}, "on_each_pair's_order": {"agree": 1, "disagree": 0}}, "PBEsol against r²SCAN": {"on_each_member's_sign": {"agree": 2, "disagree": 0}, "on_each_pair's_order": {"agree": 1, "disagree": 0}, "mean_difference": -0.12, "mean_absolute_difference_as_percent_of_the_mean_size": 3.3, "mean_absolute_difference_in_changes_between_members_as_percent_of_their_mean_size": 0.0}, "LAK against r²SCAN": {"on_each_member's_sign": {"agree": 2, "disagree": 0}, "on_each_pair's_order": {"agree": 1, "disagree": 0}, "mean_difference": 0.12, "mean_absolute_difference_as_percent_of_the_mean_size": 3.3, "mean_absolute_difference_in_changes_between_members_as_percent_of_their_mean_size": 14.9}}}]}